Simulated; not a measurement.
{"formula": "CrRh6Ir2", "space_group": "C2/m", "property": "altermagnetism and spin splitting", "method": {"name": "r²SCAN", "program": "dft", "known_error": "Its classing of a given order agreed with a second analysis for all 137 antiferromagnets in our tests, so it is as sure as the calculated order and structure."}, "notes": ["The values leave out spin–orbit coupling.", "The remaining notes are on the crystal's structure and ground state.", "r²SCAN puts the magnetic metals Cr, Fe and Co too low in energy beside many of their compounds, so one that has been made can seem unstable, most of all where that element is among its competing phases.", "r²SCAN can give a metal moments that are too large, or that the real one lacks, and can choose the wrong order."], "structure": {"cell": {"a": 8.503, "b": 3.799, "c": 8.063, "beta": 108.46}, "sites": [["Cr", "2a", 0, 0, 0], ["Rh", "4i", 0.0007, 0, 0.6737], ["Rh", "4i", 0.3333, 0, 0.1076], ["Rh", "4i", 0.3345, 0, 0.4469], ["Ir", "4i", 0.3337, 0, 0.778]], "relaxed_in": "r²SCAN", "starting_structure": "a calculated one from the Alexandria database"}, "values": {"is_altermagnet": false, "largest_spin_moment_within_a_sphere_μB": 2.45}, "ground_state": {"method": "r²SCAN", "program": "dft", "energy_above_hull_meV_per_atom": 24, "magnetic_order": "antiferromagnetic"}, "notes_on_the_results": {"notes": ["In the calculated order, spins are parallel out to 3.80 Å, and opposed in all of the Cr–Cr pairs at 4.66 Å. The real crystal's pattern can be another.", "It isn't an altermagnet, since a translation takes one spin's atoms to the other's, which makes the two spins' bands the same at every k-point. None of the orders that were searched is one."]}}